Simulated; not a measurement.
{"formula": "Be3Al2Si6O18", "space_group": "P6/mcc", "property": "the electronic and static permittivities, Born charges and optical vibrations at Γ", "method": {"name": "the dielectric response, starting from the crystal as relaxed in PBE0", "program": "our DFT code", "run_in": "PBE0", "as_run": ["Our DFT code calculated the response to a field and the vibrations at Γ by perturbation theory in PBE0, for the relaxed crystal. The force constants come from a coarser k-mesh than usual, and are corrected by the change that r²SCAN shows between the two."], "by_quantity": ["birefringence: PBE0, of the electrons alone, at long wavelengths; in size", "refractive index: PBE0, of the electrons alone, at long wavelengths"], "in_general": "Perturbation theory gives the electronic permittivity and, except in most magnets, the Born charges. Where it can't take the ground state's functional, another stands in. Harmonic vibrations give the ions' part. Against measurements, r²SCAN's electronic permittivity was typically 5% off (HSE06's 2%), at worst 31% high or 66% low, and the top frequency 3%. Across 120 crystals, r²SCAN's static permittivity was typically 4% off below 20, and 21% above. Our DFT code gives the electrons' response and force constants. A repeat uses VASP. Our own scripts take slopes where runs give only forces or Berry phases, impose symmetry and sum rules, find the modes, and apply Gonze and Lee's formulas."}, "notes": ["Our DFT code calculated the response to a field and the vibrations at Γ by perturbation theory in PBE0, for the relaxed crystal. The force constants come from a coarser k-mesh than usual, and are corrected by the change that r²SCAN shows between the two."], "structure": {"cell": {"a": 9.213, "c": 9.2}, "sites": [["Be", "6f", 0.5, 0, 0.25], ["Al", "4c", "1/3", "2/3", 0.25], ["Si", "12l", 0.1155, 0.3878, 0], ["O", "12l", 0.0739, 0.7636, 0], ["O", "24m", 0.1451, 0.4988, 0.1455]], "relaxed_in": "PBE0", "starting_structure": "a measured one from the Crystallography Open Database"}, "values": {"electronic_permittivity": 2.39, "static_permittivity": 5.3, "refractive_index": 1.545, "birefringence": 0.003, "lowest_optical_vibration_at_Γ_in_cm⁻¹": 134, "highest_vibration_at_Γ_without_the_longitudinal_shift_in_cm⁻¹": 1263, "highest_vibration_at_Γ_with_the_longitudinal_shift_in_cm⁻¹": 1301}, "notes_on_the_results": {"notes": ["Electronic permittivity ε∞, with the ions held: 2.39 in the plane of a and b and 2.38 along c, with a mean of 2.39. Well below the gap and above the vibrations, the mean gives a refractive index of 1.545, and the birefringence is 0.003, with the lower index for a field along c.", "Born charges in e, as means over directions: Be +1.89 (principal values +1.30, +2.14 and +2.23), Al +3.04, Si +3.38 (principal values +3.05, +3.13 and +3.96), O1 −1.79 (principal values −3.24, −1.07 and −1.06), O2 −1.77 (principal values −2.40, −1.82 and −1.11).", "Static permittivity, with the ions free and the cell held: 5.18 in the plane of a and b and 5.41 along c, with a mean of 5.26. Of the 2.87 that the ions add to the mean, 0.74 comes from the vibration at 486 cm⁻¹ (kinetic energy 63% O, 18% Al and 17% Si), 0.28 from that at 425 cm⁻¹ (69% O, 18% Be and 11% Si) and 0.26 from that at 921 cm⁻¹ (56% O and 43% Si). The lowest vibration that adds 0.1 or more is at 257 cm⁻¹ (66% O and 16% Al), and adds 0.10. The polar vibrations' mean frequency, weighted by what each adds and taken over inverse squares, is 502 cm⁻¹. That leaves out those under 257 cm⁻¹, which together add only 0.07.", "Optical vibrations at Γ, without the longitudinal shift, run from 134 to 1263 cm⁻¹, and number 171. The lowest one's kinetic energy is 80% O and 11% Al, and the highest one's 80% O and 16% Si. With the field that a long polar wave brings, the highest frequency in any direction is 1301 cm⁻¹, and that vibration's kinetic energy is 71% O and 27% Si."]}, "run_times": {"this_calculation": ["Our DFT code, PBE0 DFPT Γ-point phonons with their ground state (58 atoms, 2×2×2 k-mesh): 39 min on 32 vCPUs (Intel Xeon).", "Our DFT code, r²SCAN DFPT Γ-point phonons with their ground state, 2 runs (58 atoms): 8.3 min (3×3×3 k-mesh) and 8.6 min (2×2×2 k-mesh) on 16 vCPUs.", "Our DFT code, PBE0 single point (58 atoms, 2×2×2 k-mesh): 75 s on 16 vCPUs (AMD EPYC).", "Our DFT code, PBE0 DFPT permittivity and Born charges with their ground state (58 atoms, 2×2×2 k-mesh): 4.3 min on 32 vCPUs (AMD EPYC).", "Together these used 28 vCPU-hours."]}}